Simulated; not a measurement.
{"formula": "BaSc2Si3O10", "space_group": "P2_1/m", "property": "point defect", "of": {"defect": "Al on Si's site", "site": ["Si", "2e", 0.427, 0.25, 0.0121]}, "method": {"name": "HSE06 supercell at one k-point, with the atoms held where r²SCAN left them after a search in PBEsol, and corrected for its size", "program": "VASP 6.6.1, with our DFT code for the band gap and the permittivities, and pydefect 0.10.1 for the correction", "known_error": "Only two deep acceptors' levels were checked, which were 0.06 and 0.13 eV deeper than measured; it binds localised holes less deeply than our study in r²SCAN, by up to 2 eV in the widest gaps."}, "notes": ["Charges from +1 to −1 were calculated, in a supercell of 96 atoms whose images lie 9.6 Å apart. There, at one mean-value k-point, away from Γ, VASP relaxed nine defect structures with PBEsol, and then, with r²SCAN, the best at each charge that the defect held. A relaxation stops, often at its first step in the second functional, once it is predicted to gain under 4 meV more in the first or 8 meV in the second, and that gain is counted. One that runs out of steps may have up to 50 meV left. The size correction (after Kumagai and Oba) uses a static permittivity of 9.6 to 10.5 by axis. Of two sites it is on the one that is lowest at a charge of −1, by 0.36 eV in PBEsol. Its other charges were started only there, and on another site its levels may differ.", "Only the nearest neighbours are listed, so longer bonds may be left out.", "The remaining notes are on the crystal's structure and ground state.", "The gap in r²SCAN is typically 20 to 30% too narrow, by our tests."], "caution": "Some of these results are doubtful; see the notes after them.", "structure": {"cell": {"a": 5.281, "b": 11.948, "c": 6.602, "beta": 107.19}, "sites": [["Ba", "2e", 0.2396, 0.25, 0.4758], ["Sc", "4f", 0.1518, 0.6018, 0.1777], ["Si", "2e", 0.427, 0.25, 0.0121], ["Si", "4f", 0.3028, 0.5537, 0.7104], ["O", "2e", 0.1238, 0.25, 0.8614], ["O", "2e", 0.6539, 0.25, 0.8928], ["O", "4f", 0.102, 0.5424, 0.8577], ["O", "4f", 0.1482, 0.6116, 0.4865], ["O", "4f", 0.4566, 0.0608, 0.6989], ["O", "4f", 0.4587, 0.1424, 0.1686]], "relaxed_in": "r²SCAN", "starting_structure": "a measured one from the Crystallography Open Database"}, "values": {"host_band_gap_eV": 6.84, "stable_charges": [0, -1], "further_charges_may_be_stable": true, "transition_levels": [{"charges": "0/-1", "above_valence_band_eV": 0.64, "below_conduction_band_eV": 6.2}]}, "ground_state": {"method": "r²SCAN", "program": "our DFT code", "energy_above_hull_meV_per_atom": 0, "magnetic_order": "none"}, "notes_on_the_results": {"notes": ["VASP then ran HSE06 on two of the defect's structures and on the perfect cell, with the atoms held. Those are the states that were stable in r²SCAN or might become so, and the hybrid hasn't tested any other charge. The valence-band top is the perfect cell's highest level, moved by r²SCAN's step from its k-point to the true top, and the gap of 6.8 eV is HSE06's by our DFT code.", "As the Fermi level rises through the gap, the defect's charge goes from 0 to −1. (0/−1) lies 0.64 eV above the valence-band top and 6.20 eV below the conduction-band bottom. No positive state was found to be stable in the gap (but no starting structure put a second hole into the first one's distortion).", "Counting from the valence-band top, the study from r²SCAN's energies, in the same gap, has (0/−1) at 1.30 eV. That study's energy at a charge of 0 isn't plain r²SCAN's, whose self-interaction tends to spread a carrier. The trapped hole's energy is taken from its orbital, as calculated in the same structure without that carrier.", "At a charge of −1, it has 4 O at 1.73 Å, where Si had 4 O at 1.62 Å. At a charge of 0, with one unpaired electron and 61% of the atoms' spin on one O, it has 4 O at 1.72 to 1.78 Å, where Si had 4 O at 1.62 Å.", "With self-interaction taken out, the study in r²SCAN traps a hole 1.30 eV from the valence-band top, at a charge of 0. Methods can differ by half an eV or more on such a carrier, even on one structure.", "HSE06 often makes so wide a gap too narrow, by a few tenths of an eV or, in the widest, by over 2 eV, so levels may lie further from one edge or both than is given, and one just inside the true gap may be missed."]}, "run_times": {"this_property": ["Our DFT code, r²SCAN single point (32 atoms, 24 k-points): 22 s on 4 vCPUs (AMD EPYC).", "Our DFT code, HSE06 single point with band energies (32 atoms, 12 k-points, bands at 3 k-points): 1.8 min on 16 vCPUs (AMD EPYC).", "Our DFT code, r²SCAN single point with band energies (32 atoms, 48 k-points, bands at 4 k-points): 25 s on 16 vCPUs (AMD EPYC).", "Our DFT code, r²SCAN DFPT Γ-point phonons, permittivity and Born charges with their ground state (32 atoms, 24 k-points, further k-points of its own for the field's response): 81 s on 16 vCPUs (AMD EPYC).", "pydefect, finite-size charge corrections, 15 runs: 2 to 6 s each on 4 vCPUs, summing to 44 s.", "Its runs, timed or not, include those on the perfect crystal, and the semilocal search for the defect's structures."]}}